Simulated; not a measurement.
{"formula": "Co2RuGaC", "space_group": "P4/mmm", "property": "orbital make-up of the electronic states", "method": {"name": "r²SCAN, with Löwdin's projections of the states", "program": "our DFT code", "known_error": "In our tests on 61 crystals, our DFT code and VASP agreed within 0.05 eV on a centre and 1 point on a share nine times in ten, but another choice of orbitals often changes a share by 10 to 60% of itself, and typically moves a centre by 0.1 eV, or by 0.3 for an early metal's d and 0.7 for a metal's p."}, "notes": ["Our DFT code projects the states on free atoms' orbitals, made orthogonal by Löwdin's method, and our own script averages over energy, so counts and shares are approximate.", "A shell's centre is the mean energy of the middle 80% of its filled states, over all its element's atoms, and its marks are the means around their 10% and 90% points. Its count includes its share of the bonds, so a formally empty shell has one too.", "Energies are from the Fermi level, and states are counted down to −12 eV, or −17 for Ga 4s, Ga 4p and C 2p. A shell may have gaps between its marks, so its centre is a mean and needn't be a level. Weight in a distant band can pull a mark far out, and the centre too.", "Densities of states are of both spins, and are converged to about 5%, except beside narrow peaks and in dips. Those at the Fermi level are averaged over about 0.1 eV, so beside a steep edge they take in its tail.", "The rest of the states lies in shells that aren't named, such as most elements' outer s, or in no orbital, as between the atoms. Most metals' empty p shells aren't projected on, so their neighbours' counts and shares take in part of that weight.", "The remaining notes are on the crystal's structure and ground state.", "r²SCAN puts the magnetic metals Cr, Fe and Co too low in energy beside many of their compounds, so one that has been made can seem unstable, most of all where that element is among its competing phases.", "r²SCAN can give a metal moments that are too large, or that the real one lacks, and can choose the wrong order."], "structure": {"cell": {"a": 3.75, "c": 3.984}, "sites": [["Co", "2e", 0, 0.5, 0.5], ["Ru", "1a", 0, 0, 0], ["Ga", "1c", 0.5, 0.5, 0], ["C", "1b", 0, 0, 0.5]], "relaxed_in": "r²SCAN", "starting_structure": "a calculated one from the Alexandria database"}, "values": {"filled_shells": {"Co 3d": {"electrons_per_atom": 7.7, "centre_eV": -2.38, "lower_mark_eV": -5.1, "upper_mark_eV": -0.9}, "Ru 4d": {"electrons_per_atom": 7.2, "centre_eV": -3.22, "lower_mark_eV": -6.8, "upper_mark_eV": -1.0}, "Ga 4s": {"electrons_per_atom": 1.2, "centre_eV": -7.91, "lower_mark_eV": -9.1, "upper_mark_eV": -5.0}, "Ga 4p": {"electrons_per_atom": 2.3, "centre_eV": -4.18, "lower_mark_eV": -7.4, "upper_mark_eV": -2.1}, "C 2p": {"electrons_per_atom": 3.3, "centre_eV": -6.15, "lower_mark_eV": -8.2, "upper_mark_eV": -3.2}}, "states_at_the_fermi_level_per_eV_per_atom": 0.33, "mean_states_per_eV_per_atom_in_ranges_from_the_fermi_level": {"−1.5 to 0 eV": 0.97, "−0.3 to 0 eV": 0.25, "0 to 0.3 eV": 0.45, "0 to 1.5 eV": 0.6}, "shares_at_the_fermi_level_percent": {"Co 3d": 60, "Ru 4d": 28, "C 2p": 5, "Ga 4p": 3, "the rest": 3}, "states_at_the_fermi_level_per_eV_per_atom_of_its_element": {"Co 3d": 0.49, "Ru 4d": 0.46, "Ga 4s": 0.008, "Ga 4p": 0.055, "C 2p": 0.087}}, "ground_state": {"method": "r²SCAN", "program": "our DFT code", "energy_above_hull_meV_per_atom": 134, "magnetic_order": "antiferromagnetic"}, "notes_on_the_results": {"notes": ["Within 1.5 eV of the Fermi level the density of states, per eV and atom and averaged over about 0.1 eV, is highest (1.85) at −1.05 eV. It stays above half of that from −2.12 to −0.73 eV, which reaches beyond those 1.5 eV. Within 1.5 eV of the Fermi level it is lowest (0.23) at −0.30 eV."]}, "run_times": {"this_property": ["Our DFT code, r²SCAN single point with density of states (10 atoms, 500 k-points, 2,916-point k-mesh for the density of states, spin-polarised): 25 s on 16 vCPUs (AMD EPYC)."]}}